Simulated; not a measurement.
{"formula": "La2Se3", "space_group": "P2_1/m", "property": "spin–orbit splittings at the band edges", "method": {"name": "r²SCAN with spin–orbit coupling", "program": "dft", "known_error": "In our tests on 11 semiconductors with no atom heavier than tellurium, r²SCAN's split-off energies were typically 5% under the measured ones (in Carrier and Wei, arXiv:cond-mat/0403409), while its gaps are usually too narrow, and its spin splittings have had only one test against measurement (Sakano et al., arXiv:1205.3005)."}, "notes": ["The bands, and so the gap, were made self-consistent with spin–orbit coupling, with no atom moved.", "The crystal has an inversion, which with time reversal keeps every level twofold, so no band's spins are split."], "caution": "The crystal's structure or ground state is in some doubt; see the notes after the results.", "structure": {"cell": {"a": 8.346, "b": 4.262, "c": 8.511, "beta": 93.17}, "sites": [["La", "2e", 0.1878, 0.25, 0.1428], ["La", "2e", 0.2642, 0.25, 0.617], ["Se", "2e", 0.4853, 0.25, 0.3277], ["Se", "2e", 0.8214, 0.25, 0.1089], ["Se", "2e", 0.8829, 0.25, 0.6223]], "relaxed_in": "r²SCAN+rVV10", "starting_structure": "a calculated one from the Alexandria database"}, "values": {"r²SCAN_gap_without_the_coupling_eV": 1.09, "r²SCAN_gap_with_the_coupling_eV": 1.06, "valence_top_at": "Γ", "conduction_bottom_at": "Γ", "valence_spin_splitting_meV": 0, "valence_spin_splitting_coefficient_α_eV_Å": 0, "conduction_spin_splitting_meV": 0, "conduction_spin_splitting_coefficient_α_eV_Å": 0}, "measured": ["Measured on La2Se3 (I-43d): band gap 2.3 eV."], "ground_state": {"method": "r²SCAN+rVV10", "program": "dft", "energy_above_hull_meV_per_atom": 76, "magnetic_order": "none"}, "notes_on_the_results": {"notes": ["Without the coupling, neither edge is a threefold level that lies clear of the other bands, so no split-off energy is given.", "The remaining notes are on the crystal's structure and ground state.", "The crystal lies 76 meV per atom above another structure of this formula, one built by analogy with a form of Pm₂Se₃, in space group Pnma.", "At its size, the gap in r²SCAN+rVV10 is typically 20 to 40% too narrow, by our tests, and can be under half the real one."]}, "run_times": {"this_property": ["r²SCAN single point, 2 runs (10 atoms): 7 s (36 k-points) and 18 s (144 k-points) on 4 vCPUs (AMD EPYC).", "r²SCAN single point with band energies (10 atoms, 36 k-points, bands at 92 k-points): 10 s on 16 vCPUs (AMD EPYC).", "r²SCAN single point with band energies (10 atoms, 36 k-points, bands at 11 k-points): 8 s on 4 vCPUs (AMD EPYC).", "r²SCAN+SOC single point with band energies (10 atoms, 36 k-points, with a search for the band edges over many further k-points): 13 s on 16 vCPUs (Intel Xeon).", "Together these used 8.3 vCPU-minutes."]}}